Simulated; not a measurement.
{"formula": "SrRh2P2", "space_group": "I4/mmm", "property": "optical response and colour of a metal", "method": {"name": "r²SCAN", "program": "dft", "known_error": "In our tests on 21 metals, its reflectance near 633 nm missed the measured one by 4 percentage points in the median, but by 19 to 28 in copper, TiN and AuAl₂, and in an earlier test by 38 in VN."}, "notes": ["The spectrum is that of independent particles, without local fields or spin–orbit coupling. The free electrons' damping isn't calculated, but taken as 0.1 eV. The transitions between bands are smeared by 0.1 eV, and their lifetimes, which would smooth peaks and dips, are left out.", "A reflectance is a flat surface's at normal incidence, and the colour is that of its mirror reflection in daylight. They and ε are means over polarisations. The film is free-standing and has that mean ε, and the sunlight is AM1.5G. The sphere is far smaller than the wavelength, and a value for a range is a mean over photon energy.", "The lowest plasmon is taken as the first energy at which ε₁ rises through zero with an ε₂ under 2, or under 5 if that zero is sharp. The strongest peak of energy loss can lie far higher. Over 8 eV ε₁ often grazes zero, so the plasmon can be many eV wide, and another zero could have counted. Its energy hasn't been tested against measurement.", "The remaining notes are on the crystal's structure and ground state.", "A real form can lie above another if it is made at high pressure or temperature. DFT can also misrank two forms, as r²SCAN puts rutile above anatase, and hcp Co above bcc."], "values": {"unscreened_plasma_energy_of_free_electrons_eV": 4.32, "least_unscreened_plasma_energy_over_polarisations_eV": 3.98, "polarisation_of_plasmon_and_onset": "across c", "lowest_plasmon_eV": 17.27, "interband_onset_eV": null, "reflectance_percent": {"450 nm": 36, "550 nm": 37, "633 nm": 44, "650 nm": 43}, "permittivity_at_633_nm": {"ε1": 2.1, "ε2": 11}, "interband_ε2": {"0.5 eV": 35, "0.75 eV": 21, "1 eV": 17, "1.25 eV": 15, "1.5 eV": 12, "2 eV": 11, "3 eV": 9.6, "5 eV": 6.5}, "colour_CIELAB": {"L*": 69, "a*": 5, "b*": 3, "C*": 6}, "sunlight_absorbed_by_an_opaque_piece_percent": 50, "daylight_through_a_10_nm_film_percent": 41, "width_of_hyperbolic_range_eV": 0.0, "absorption_of_a_small_sphere_in_water_um2_per_um3": {"400 to 700 nm": 20, "700 to 1350 nm": 10}, "mean_interband_ε2_from_800_to_2500_nm": 18}, "structure": {"cell": {"a": 3.926, "c": 11.971}, "sites": [["Sr", "2a", 0, 0, 0], ["Rh", "4d", 0, 0.5, 0.25], ["P", "4e", 0, 0, 0.3574]], "relaxed_in": "r²SCAN", "starting_structure": "a calculated one from the Materials Project"}, "ground_state": {"method": "r²SCAN", "program": "dft", "energy_above_hull_meV_per_atom": 50, "magnetic_order": "none"}, "notes_on_the_results": {"notes": ["The free electrons' plasma energy is 4.32 eV (4.5 across c and 4.0 along c). The plasmon is given for light polarised across c, where the crystal conducts best. That polarisation's ε₁ first rises through zero at 1.58 eV, but with an ε₂ of 12 that is too damped to count as a plasmon. The lowest zero that is sharp, or has little loss, is the plasmon at 17.27 eV.", "For light polarised across c, the ε₂ of the transitions between bands is already over 1 at 0.3 eV, the lowest energy that is looked at, so no onset is given. A clear window, in which it stays under 1 just above the plasmon, is looked for only where the plasmon lies under 5 eV.", "At 633 nm, by axis, ε is 4.7 + 13i across c and −3.0 + 8.2i along c. Depending on the polarisation, it reflects 42% across c and 48% along c, a contrast of 7 points by the unrounded values.", "Between 0.5 and 5 eV, a small sphere of it in water absorbs with its most prominent peak at 2.16 eV, where its cross-section for each volume is 23 μm² per μm³ and ε is −1.8 + 5.2i for the polarisation that absorbs most. By 5 eV that cross-section has risen further, to 65. The sphere's plasmon needs ε₁ near −3.5 and a small ε₂.", "From 3.90 eV to 5.78 eV, ε₁ is negative for one polarisation and positive for another, and that is the widest of several such stretches. But to count as hyperbolic it has to be larger in size than ε₂ in both, and no such range is 0.05 eV wide. Within that stretch it comes nearest at 5.36 eV, where ε is −1.8 + 4.5i across c and 4.8 + 9.4i along c.", "The remaining notes are on the crystal's structure and ground state.", "The crystal lies 50 meV per atom above another structure of this formula, one built by analogy with a form of SrIr₂P₂, in space group P3_221."]}, "run_times": {"this_property": ["r²SCAN single point with independent-particle optics (5 atoms, 800 k-points, 43 empty bands): 4.0 min on 4 vCPUs (AMD EPYC)."]}}